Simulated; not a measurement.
{"formula": "SnS", "space_group": "Pnma", "property": "sound speeds, the Debye temperature, and rough estimates of the thermal conductivity", "method": {"name": "Christoffel's equation for sound, starting from the crystal as relaxed in r²SCAN+D3", "program": "dft", "run_in": "r²SCAN+D3", "by_quantity": ["Debye temperature, longitudinal speed of sound, transverse speed of sound: r²SCAN+D3, from the elastic constants"], "in_general": "The elastic constants, from strained cells in the ground state's own method, give the speeds and the Debye temperature. Cahill's model gives the conductivity of a glass, and Slack's formula a rough one for the crystal, with no scattering calculated and the anharmonicity guessed from Poisson's ratio. In our test on 51 measured crystals, with r²SCAN's elastic constants, Slack's was typically off by a factor of 2.6, either way. The ground state's own program gives the stresses. Our own scripts fit the elastic constants to them, and apply the published formulas."}, "values": {"longitudinal_sound_speed_of_a_polycrystal_in_km/s": 3.43, "shear_sound_speed_of_a_polycrystal_in_km/s": 2.06, "Debye_mean_of_the_sound_speeds_in_km/s": 2.23, "highest_sound_speed_in_any_direction_in_km/s": 4.19, "lowest_sound_speed_in_any_direction_in_km/s": 1.4, "acoustic_impedance_of_a_polycrystal_in_MRayl": 17.5, "Debye_temperature_from_the_elastic_constants_in_K": 229, "least_lattice_thermal_conductivity_at_300_K_by_Cahill's_model_in_W/(m_K)": 0.48, "lattice_thermal_conductivity_at_300_K_by_Slack's_formula_in_W/(m_K)": 3.8}, "structure": {"cell": {"a": 11.165, "b": 3.949, "c": 4.458}, "sites": [["Sn", "4c", 0.1185, 0.25, 0.1303], ["S", "4c", 0.35, 0.25, 0.0148]], "relaxed_in": "r²SCAN+D3", "starting_structure": "a measured one from the Crystallography Open Database"}, "notes_on_the_results": {"notes": ["Sound, from the elastic constants by the DFT code's r²SCAN+D3: in a polycrystal 3.43 km/s lengthwise and 2.06 in shear, from a bulk modulus of 31.1 GPa, a shear modulus of 21.5 GPa and a density of 5.09 g/cm³. Its acoustic impedance is 17.5 MRayl.", "The three waves' speeds in km/s are 3.15, 2.30 and 2.21 along a; 4.06, 2.70 and 2.30 along b; 2.70, 2.62 and 2.21 along c. Over all directions they range from 1.40 to 4.19.", "Debye temperature: 229 K, from a mean speed of 2.23 km/s, which is over the single crystal's directions and weights the slowest waves most.", "Cahill's model gives 0.48 W/(m K) at 300 K for the conductivity that its lattice would have as a glass, which is roughly the least that it could have.", "Slack's formula gives 3.8 W/(m K) at 300 K, for 8 atoms in the primitive cell and a Grüneisen parameter of 1.36, which is only guessed from Poisson's ratio, 0.22. No scattering of phonons was calculated."]}, "run_times": {"this_calculation": ["r²SCAN+D3 relaxation in a fixed cell for the elastic constants, 6 runs (8 atoms, 100 k-points, 5 steps): 20 to 31 s each on 16 vCPUs (AMD EPYC), summing to 2.5 min.", "r²SCAN+D3 relaxation in a fixed cell for the elastic constants (8 atoms, 100 k-points, 3 steps): 28 s on 4 vCPUs (AMD EPYC).", "Together these used 41 vCPU-minutes."]}}